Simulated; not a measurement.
{"formula": "Pd2Cu13", "space_group": "P-1", "property": "plasma frequency and Fermi velocity", "method": {"name": "r²SCAN", "program": "The DFT code and BoltzTraP2 26.3.1", "known_error": "In our tests on 28 metals, its plasma frequencies missed the measured ones by 13% in the median and were mostly too high, most of all in the magnets Fe and FeSn, at 1.7 and 2.6 times the measured."}, "notes": ["The sums over the Fermi surface are at 300 K, without spin–orbit coupling. The plasma frequency is Drude's, unscreened. All electrons are taken to have one mean free path λ, which isn't calculated. Correlations that make electrons heavier are left out."], "caution": "Some of these results are doubtful; see the notes after them.", "structure": {"cell": {"a": 5.704, "b": 5.77, "c": 6.292, "alpha": 68.3, "beta": 68.92, "gamma": 84.28}, "sites": [["Pd", "2i", 0.1392, 0.4666, 0.7917], ["Cu", "1a", 0, 0, 0], ["Cu", "2i", 0.0689, 0.7422, 0.3967], ["Cu", "2i", 0.2025, 0.1944, 0.2023], ["Cu", "2i", 0.2687, 0.9395, 0.5997], ["Cu", "2i", 0.3398, 0.6715, 0.0002], ["Cu", "2i", 0.3956, 0.3962, 0.3947], ["Cu", "2i", 0.4722, 0.1298, 0.7972]], "relaxed_in": "r²SCAN", "starting_structure": "a calculated one from the Alexandria database"}, "values": {"plasma_frequency_eV": 7.05, "rms_fermi_velocity_1e5_m_per_s": 8.55, "resistivity_times_mean_free_path_1e-16_ohm_m2": 8.76, "lowest_plasma_frequency_eV": 6.89, "highest_plasma_frequency_eV": 7.26, "resistivity_times_mean_free_path_along_best_axis_1e-16_ohm_m2": 8.44, "resistivity_times_mean_free_path_along_worst_axis_1e-16_ohm_m2": 9.08}, "ground_state": {"method": "r²SCAN", "program": "dft", "energy_above_hull_meV_per_atom": 13, "magnetic_order": "none"}, "notes_on_the_results": {"notes": ["The plasma frequency is 7.26 eV at 18° from a, 7.00 at 12° from [10−1] and 6.89 normal to the ac plane, with a root mean square of 7.05. On their own k-mesh, these sums have 0.31 states per eV and atom at the Fermi level.", "The resistivity times λ is 8.44 × 10⁻¹⁶ Ω m² at 11° from [101], 8.77 at 10° from [10−1] and 9.08 at 9° from the normal to the ac plane, with a harmonic mean of 8.76.", "A check of the slopes at some points suggests that the interpolation makes the plasma frequency about 3% too low."]}, "run_times": {"this_property": ["r²SCAN single point with band energies, 44 runs (15 atoms, 245 k-points): from 34 s (bands at 500 k-points) to 1.7 min (bands at 533 k-points) on 16 vCPUs, summing to 51 min.", "BoltzTraP2, band interpolation and Boltzmann transport, 3 runs (15 atoms, 7 bands): from 11 s (218 irreducible k-points) to 27 s (1,634 irreducible k-points) on 4 vCPUs (AMD EPYC), summing to 53 s.", "BoltzTraP2, band interpolation and Boltzmann transport, 2 runs (15 atoms, 7 bands): 69 s (4,497 irreducible k-points) and 5.2 min (12,802 irreducible k-points) on 32 vCPUs (AMD EPYC).", "Together these used 17 vCPU-hours."]}}